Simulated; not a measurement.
{"formula": "CaNbSbO6", "space_group": "P-31c", "property": "Mössbauer parameters", "of": {"nucleus": "121Sb"}, "method": {"name": "r²SCAN", "program": "dft", "known_error": "In our tests its isomer shifts missed 16 measured ones by 0.5 mm/s on average, and its quadrupole couplings missed 83 measured ones of various elements, three of them Sb's, by 10% in the median."}, "notes": ["The parameters are for atoms at rest. Velocities are for the γ ray of 37.13 keV. The coupling is eQVzz, for the ground level's tabulated quadrupole moment Q of −543 mb (Stone, IAEA, INDC(NDS)-0833, 2021).", "The isomer shift is against InSb, from the density at the nucleus by a straight line that is fitted to the measured shifts of 16 sites. In our tests that line put InSb itself at +0.47 mm/s, and not at zero. How well it ranks similar crystals hasn't been tested.", "Spin–orbit coupling is left out, which can move the gradients at and beside Sb. In our tests it moved some heavy elements' by next to nothing, and Bi's in Bi₂Se₃ by over half.", "The remaining notes are on the crystal's structure and ground state.", "In a wide-gap oxide of Ti, V, Nb, Ta, Mo or W, the gap in r²SCAN is typically 0 to 15% below the measured edge of absorption, by our tests."], "values": {"sites": {"Sb": {"isomer_shift_mm_per_s": 8.16, "quadrupole_coupling_mm_per_s": -0.88, "Vzz_1e21_V_per_m2": 2.0, "asymmetry": 0, "Vzz_axis": "along c"}}}, "structure": {"cell": {"a": 5.291, "c": 9.946}, "sites": [["Ca", "2b", 0, 0, 0], ["Nb", "2c", "1/3", "2/3", 0.25], ["Sb", "2d", "2/3", "1/3", 0.25], ["O", "12i", 0.0016, 0.3717, 0.6413]], "relaxed_in": "r²SCAN", "starting_structure": "a calculated one from the Alexandria database"}, "ground_state": {"method": "r²SCAN", "program": "dft", "energy_above_hull_meV_per_atom": 68, "magnetic_order": "none"}, "notes_on_the_results": {"notes": ["By Löwdin's projections, Sb's valence shell holds 0.97 s and 1.74 p electrons, of which the p orbital along the axis of Vzz holds 0.57 electrons, and the two across it 0.59 each on average. These counts move charge from anions to cations, so they compare only between sites with like neighbours, and to about 0.03 electron. In our tests an imbalance of under 0.2 electron followed the gradient poorly. In a few test crystals an s electron was worth about −19 mm/s of shift, and a p electron +1."]}, "run_times": {"this_property": ["r²SCAN single point with electric field gradients (18 atoms, 196 k-points): 12 s on 4 vCPUs (AMD EPYC).", "r²SCAN single point (18 atoms, 196 k-points): 18 s on 4 vCPUs (AMD EPYC).", "Together these used 2.0 vCPU-minutes."]}}